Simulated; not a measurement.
{"formula": "Ge", "space_group": "Fd-3m", "property": "a dopant's or impurity's charge states, levels and formation energy", "of": {"defect": "interstitial Al"}, "series": ["Guests between the atoms in Ge (Fd-3m)", "Al between the atoms in different crystals"], "results": {"r²SCAN": {"method": {"name": "r²SCAN supercell at one k-point, searched from several starting structures in PBEsol, corrected for its size, and set against HSE06's band edges, with the energies of the states that are stable or nearly so from a larger supercell of 128 atoms at four k-points", "program": "VASP 6.6.1 for the supercells and the alignment of the band edges, and our DFT code for the host's permittivities, gap in HSE06 and competing phases, with our own scripts for the search, the relaxations and the size correction", "known_error": "As it's run here, against 10 measured levels of interstitials (all in Si or Ge), this method was 0.08 eV off on average, or 7% of the gap (18% at worst), where guessing mid-gap is 27% off. Any that it didn't find in the gap (2) count as at its edge. That passed our mark. For impurities of all sorts it missed our pass mark in Ge, since it lacked over a fifth of the levels and it often mistook the change from one guest to another: 29 levels were 24% of the gap off on average, and mostly too high. The tests of the method as it's run here weren't blind: the calculation, and our rules for which values count, were refined after results on those cases had been seen, though nothing was fitted to them. Formation energies were checked only for 8 interstitial 3d metals in Si, and were 0.43 eV (16%) from measured ones on average, and mostly too low.", "formation_energies": "They are VASP's, all lowered by 0.05 eV, which is our DFT code's difference from it on single points at a charge of +1, each with its own elements. That is because VASP's PAW files here are lighter."}, "values": {"host_band_gap_in_HSE06_eV": 0.76, "stable_charges": [1, 0], "transition_levels": [{"charges": "+1/0", "rests_on": "a hydrogen-like model with r²SCAN's band mass", "above_valence_band_eV": 0.76, "below_conduction_band_eV": 0.0, "kind": "shallow donor"}], "formation_energy_with_fermi_level_at_valence_band_top_eV": {"+2": 2.91, "+1": 2.71, "0": 3.47}, "formation_energy_with_fermi_level_in_mid_gap_eV": 3.09, "growth_for_these_energies": {"favours_the_defect": "most", "chemical_potentials_from_elements_at_0_K_eV": {"Al": 0.0}, "in_equilibrium_with": ["elemental Al"]}}, "bader_charges": {"method": "Bader's partition of r²SCAN's density in our DFT code, on VASP's structures and spins, in units of e. They are usually much smaller than formal charges.", "by_the_cell's_charge": {"+1": {"guest": 1.2, "nearest_neighbours": [{"element": "Ge", "count": 10, "mean_charge": -0.11, "in_the_perfect_crystal": 0.0}]}}}, "second_code": {"method": "Our DFT code repeated the stable states in r²SCAN as single points on VASP's structures and spins, with its own PAW files and its own energies of the elements. It then searched each for a lower electronic state, with the spin free and the atoms held. The structures, the band edges, any change in a larger supercell and any hydrogen-like estimate are taken from the first calculation, so those aren't checked.", "formation_energy_from_the_elements_in_mid_gap": {"VASP_eV": 3.15, "dft_eV": 3.09, "difference_as_percent": -1.7}, "search_by_charge": {"+1": "It found no state more than 0.05 eV lower."}}}, "HSE06": {"method": {"name": "HSE06 supercell at one k-point, with the atoms relaxed from where r²SCAN left them after a search in PBEsol, and corrected for its size, with r²SCAN's changes of energy in a larger supercell of 128 atoms at four k-points", "program": "Our DFT code, after the semilocal runs in VASP 6.6.1, with our own scripts for the search, the relaxations and the size correction", "known_error": "As it's run here, against 9 measured levels of interstitials (all in Si or Ge), this method was 0.13 eV off on average, or 12% of the gap (28% at worst), where guessing mid-gap is 26% off. Any that it didn't find in the gap (2) count as at its edge. That missed our pass mark, since it lacked over a fifth of the levels. It gave no value for 1 more. For impurities of all sorts it missed our pass mark in Ge, since it lacked over a fifth of the levels and it often mistook the change from one guest to another: 30 levels were 24% of the gap off on average, and mostly too high. The tests of the method as it's run here weren't blind: the calculation, and our rules for which values count, were refined after results on those cases had been seen, though nothing was fitted to them."}, "values": {"host_band_gap_eV": 0.76, "stable_charges": [1, 0], "transition_levels": [{"charges": "+1/0", "rests_on": "a hydrogen-like model with r²SCAN's band mass", "above_valence_band_eV": 0.76, "below_conduction_band_eV": 0.0, "kind": "shallow donor"}]}}, "DD-RSH-CAM": {"method": {"name": "DD-RSH-CAM supercell at one k-point, with the atoms relaxed from where r²SCAN left them after a search in PBEsol, and corrected for its size, with r²SCAN's changes of energy in a larger supercell of 128 atoms at four k-points", "program": "Our DFT code, after the semilocal runs in VASP 6.6.1, with our own scripts for the search, the relaxations and the size correction", "known_error": "As it's run here, against 9 measured levels of interstitials (all in Si or Ge), this method was 0.23 eV off on average, or 20% of the gap (54% at worst), and mostly too high, where guessing mid-gap is 26% off. Any that it didn't find in the gap (2) count as at its edge. That missed our pass mark, since it lacked over a fifth of the levels. It gave no value for 1 more. For impurities of all sorts it missed our pass mark in Ge, since it lacked over a fifth of the levels and it often mistook the change from one guest to another: 30 levels were 23% of the gap off on average, and mostly too high. The tests of the method as it's run here weren't blind: the calculation, and our rules for which values count, were refined after results on those cases had been seen, though nothing was fitted to them."}, "values": {"host_band_gap_eV": 0.71, "stable_charges": [1, 0], "transition_levels": [{"charges": "+1/0", "rests_on": "a hydrogen-like model with r²SCAN's band mass", "above_valence_band_eV": 0.71, "below_conduction_band_eV": 0.0, "kind": "shallow donor"}]}}}, "agreement": "The functionals r²SCAN, HSE06 and DD-RSH-CAM agree that this defect can turn positive (a donor level), and that it is stable at a charge of +1 and 0. A level counts here however deep it is, and needn't dope the crystal. The one level that can be compared is (+1/0): r²SCAN, HSE06 and DD-RSH-CAM make it shallow by the same hydrogen-like model, and differ by under 1% of the gap. These results aren't independent: the hybrids start from r²SCAN's structures and spins, or from each other's, and try no other charge, and r²SCAN takes HSE06's band edges.", "formation_energy_from_the_elements_in_mid_gap": {"about": "The guest comes from its element at 0 K, and any atom that it replaces returns to its own, so no compound limits their chemical potentials. The Fermi level is in the middle of HSE06's gap, and each method has its own lowest charge there. The elements have r²SCAN's structures and magnetic orders in each method, but for weak moments and moves worth under 0.05 eV, and any change that r²SCAN found in a larger supercell is added in each. Unless it's noted otherwise, the r²SCAN and rev-vdW-DF2 values are VASP's, shifted by our DFT code's difference from it on single points in r²SCAN. The HSE06 value comes from the same code and supercells as its levels, with no dispersion forces. The rev-vdW-DF2 value comes from single points in VASP on r²SCAN's structures and spins, at each charge within 0.5 eV of the lowest in r²SCAN. HSE06's and rev-vdW-DF2's formation energies haven't been checked against measurements.", "r²SCAN": {"program": "VASP, shifted towards our DFT code", "charge": 1, "energy_eV": 3.09}, "HSE06": {"program": "our DFT code", "charge": 1, "energy_eV": 3.01, "by_charge_with_fermi_level_at_valence_band_top_eV": {"+1": 2.63}}, "rev-vdW-DF2": {"program": "VASP, shifted towards our DFT code", "charge": 1, "energy_eV": 2.7}, "agreement": {"on_the_sign": "they agree", "spread_eV": 0.39, "spread_as_percent_of_the_mean_size": 13}}, "explaining_quantities": {"about": "These are for the first supercell, and the charges that came out stable, except those whose energy is only an estimate. Each functional relaxes from the last one's structure, and stops once it's predicted to gain under 8 meV more (16 in r²SCAN, after its first step), so distances may be a few hundredths of an Å off its own minimum, or still the last one's. One k-point can split bonds that should be equal, by as much as 6% for a soft centre in a narrow gap, and so a splitting of that size doesn't show a real distortion. A guest's move off its site may be false too. Orbitals are Kohn–Sham ones at the supercell's one k-point, which misses the band edges, and count from that functional's own valence-band top with no correction for the cell's charge, so they aren't transition levels. The nearest atoms needn't all be bonded.", "host_band_edges_on_r²SCAN's_structure_with_the_mean_potentials_aligned": {"r²SCAN": {"valence_band_top_eV": 0.0, "conduction_band_bottom_eV": 0.39}, "HSE06": {"valence_band_top_eV": -0.14, "conduction_band_bottom_eV": 0.62}}, "host_static_permittivity_in_r²SCAN_principal_values": [17.6, 17.6, 17.6], "r²SCAN": {"moments_and_shares": "within VASP's atomic spheres", "by_charge": {"+1": {"no_atom_moved_in_this_functional": true, "nearest_atoms_Å": {"Ge": [2.57, 2.58, 2.59, 2.6, 2.83, 2.86, 2.87, 2.88, 2.89, 2.91]}, "largest_move_of_a_host_atom_Å": 0.14, "the_cell's_moment_μB": 0, "highest_filled_orbital": {"eV": 0.03, "percent_on_the_guest": 19}, "lowest_empty_orbital": {"eV": 0.91, "percent_on_the_guest": 2}}}}, "HSE06": {"moments_and_shares": "Hirshfeld's and Voronoi's, in our DFT code", "by_charge": {"+1": {"no_atom_moved_in_this_functional": true, "nearest_atoms_Å": {"Ge": [2.57, 2.58, 2.59, 2.6, 2.83, 2.86, 2.87, 2.88, 2.89, 2.91]}, "largest_move_of_a_host_atom_Å": 0.14, "the_cell's_moment_μB": 0, "highest_filled_orbital": {"eV": 0.07, "percent_on_the_guest": 20}, "lowest_empty_orbital": {"eV": 1.28, "percent_on_the_guest": 4}}}}, "DD-RSH-CAM": {"moments_and_shares": "Hirshfeld's and Voronoi's, in our DFT code", "by_charge": {"+1": {"no_atom_moved_in_this_functional": true, "nearest_atoms_Å": {"Ge": [2.57, 2.58, 2.59, 2.6, 2.83, 2.86, 2.87, 2.88, 2.89, 2.91]}, "largest_move_of_a_host_atom_Å": 0.14, "the_cell's_moment_μB": 0, "highest_filled_orbital": {"eV": -0.01, "percent_on_the_guest": 20}, "lowest_empty_orbital": {"eV": 1.17, "percent_on_the_guest": 5}}}}}, "structure": {"host": {"relaxed_in": "r²SCAN", "relaxed_by": "our DFT code", "origin_choice": 2, "cell": {"a": 5.676}, "sites": [["Ge", "8a", 0.125, 0.125, 0.125]], "starting_structure": "a measured one from the Crystallography Open Database"}, "defect_in_r²SCAN": {"supercell_vectors_Å": [[8.515, -8.515, 0.0], [8.515, 0.0, 8.515], [0.0, -8.515, 8.515]], "the_16_nearest_atoms_from_the_guest_by_charge_Å": {"+1": [["Ge", -1.48, 1.49, 1.48], ["Ge", 1.5, -1.49, 1.47], ["Ge", -1.49, -1.5, -1.51], ["Ge", 1.51, 1.49, -1.51], ["Ge", 0.01, 0.0, 2.83], ["Ge", -2.86, 0.0, -0.03], ["Ge", 0.01, -2.87, -0.03], ["Ge", 0.01, 2.88, -0.03], ["Ge", 2.89, 0.0, -0.03], ["Ge", 0.01, 0.0, -2.91], ["Ge", -1.42, -1.43, 4.24], ["Ge", 1.44, 1.43, 4.24], ["Ge", -4.25, -1.43, 1.41], ["Ge", -1.42, -4.27, 1.41], ["Ge", 1.44, 4.27, 1.4], ["Ge", -4.26, 1.43, -1.46]]}}}, "notes": {"on all the methods": ["Charges from +3 to −3 were calculated, in a supercell of 54 atoms whose images lie 12.0 Å apart. There, at one mean-value k-point, away from Γ, VASP relaxed 39 defect structures with PBEsol, and then, with r²SCAN, the best at each charge that the defect held. A relaxation stops, often at its first step in the second functional, once it is predicted to gain under 4 meV more in the first or 8 meV in the second (16 after its first step), and that gain is counted. One that runs out of steps may have up to 50 meV left. The size correction (after Kumagai and Oba) uses a static permittivity of 17.6. Across a direct gap of only 0.35 eV that permittivity may be too large, and so the correction too small. Of the structures in PBEsol, 20 began from random places, at charges of +2, +1 and 0, and one of these came to no usable end. Where PBEsol left other forms near the best there, the lowest few were relaxed in r²SCAN too. Last, five in PBEsol began from the best structure of a nearby charge. That stage found no clearly lower state that is counted.", "At a charge of +1, it has 10 Ge at 2.57 to 2.91 Å.", "Only its likeliest places and some random ones were calculated, so a lower one may have been missed.", "A guest that takes a host atom's site, and leaves that atom between the others, can count as this defect too, but the search often misses such forms. The values aren't compared with those of the two as separate defects, which may cost less.", "With so narrow a gap in r²SCAN the bands are far from parabolic, so the band mass is rough, and so is a shallow level's depth.", "Only the nearest neighbours are listed, so longer bonds may be left out.", "Every value leaves out spin–orbit coupling, which in r²SCAN narrows the host's gap by 0.09 eV (26%).", "The host was relaxed with its symmetry kept. On a coarser k-mesh that both codes took, VASP's gap with the supercell's PAW files differs from our DFT code's in HSE06 by −0.033 eV (−4.3%), and in DD-RSH-CAM by −0.028 eV (−4.0%).", "DD-RSH-CAM's share of exact exchange comes from the electronic permittivity in r²SCAN, and wasn't made self-consistent. Fitted to the screening in the random-phase approximation on r²SCAN's bands, its inverse range is 1.20 Å⁻¹.", "On r²SCAN's lattice Ge's conduction-band bottom lies at Γ in r²SCAN, and in HSE06 the valleys at Γ and L are level to within 0.01 eV. A shallow donor's estimate takes the mass at Γ, which is much lighter, so it is too shallow.", "The search can still miss a lower structure. In 91 settled defects of a random sample, twelve further random starting structures at each charge that they held lowered the least energy at some Fermi level by over 0.1 eV in 11, in r²SCAN's first supercell. The median of those falls was 0.4 eV (17% of the gap), and the largest 1.9 eV. Counting unstable charges too, 27 of 424 states fell by over 0.1 eV. This record's values include no such further random structures.", "To scale any error here, 0.1 eV is 13% of this crystal's gap in HSE06. The tests and other runs of ours that the methods' notes cite mostly used earlier builds of the programs."], "on r²SCAN": ["Aligned by the mean electrostatic potential, HSE06's valence-band top lies 0.14 eV below r²SCAN's, and its conduction-band bottom 0.23 eV above r²SCAN's, whose gap is 0.39 eV with the supercell's settings. Unless it is said below, a deep level stays put while those edges move, so its depth changes by that edge's shift.", "With r²SCAN, VASP also relaxed the states that are stable or nearly so in a larger supercell, of 128 atoms whose images lie 16.1 Å apart, and corrected them likewise. That changed their energies by +0.03 eV at +2 and +0.04 eV at +1. In that cell they and the perfect crystal were last relaxed with four k-points in place of one, which by itself changed their energies by up to 0.02 eV, except that a state with a trapped or a widely spread carrier kept one, and takes that change from a state without it. The results include those changes, while the structures are the first cell's. Any other charge takes the change of the nearest one that was repeated. Counting from the valence-band top, the first cell alone gave (+1/0) shallow, under 0.01 eV from the conduction-band bottom by a hydrogen-like model.", "The level (+1/0) is shallow: no deeper state of its electron was found by a search that began in PBEsol, and a hydrogen-like model with a calculated band mass of 0.047 free-electron masses binds it by under 0.01 eV.", "These numbers aren't settled, and are only for information. With the Fermi level at the valence-band top, the formation energy came out at 8.48 eV at a charge of −3.", "With the Fermi level at the valence-band top, the formation energy is 3.76 eV at a charge of +3, 5.23 eV at −1 and 6.52 eV at −2. By these runs those charges are never stable, and in a larger cell the defect may not keep them.", "At a charge of +2, where it isn't stable, the last carriers may be the band's own, which only so small a cell holds near the defect.", "The chemical potentials rest on energies at 0 K in r²SCAN, by our DFT code, of the elements, the host and any competing phases, each relaxed within its symmetry and searched for lower magnetic states in small cells. Those phases were picked from lists of known and predicted crystals by earlier calculations and learned potentials' estimates, so one may have been missed. Unmeasured cells that seem to be only the host with a little of the guest weren't counted."], "on HSE06": ["Our DFT code then relaxed the perfect cell and seven of the defect's structures in HSE06, on the same lattice. The perfect cell's atoms hardly moved. The valence-band top is the perfect cell's highest level, moved by HSE06's step from its k-point to the true top, and the gap of 0.8 eV is HSE06's by our DFT code.", "At each structure's end our DFT code searched for a lower electronic state, with the net spin free. The atoms were held in that search, so it can miss a state that is lower only once they have moved. For the states that count it found none more than 0.03 eV lower.", "With r²SCAN, VASP also relaxed the states that are stable or nearly so in a larger supercell, of 128 atoms whose images lie 16.1 Å apart, and corrected them likewise. That changed their energies by +0.03 eV at +2 and +0.04 eV at +1. In that cell they and the perfect crystal were last relaxed with four k-points in place of one, which by itself changed their energies by up to 0.02 eV, except that a state with a trapped or a widely spread carrier kept one, and takes that change from a state without it. HSE06 wasn't run in that cell, and its energies at those charges are given the same changes. Any other charge takes the change of the nearest one that was repeated.", "As the Fermi level rises through the gap, the defect's charge goes from +1 to 0. (+1/0) is shallow: no deeper state of its electron was found, and a hydrogen-like model with a calculated band mass of 0.047 free-electron masses binds it by under 0.01 eV. No negative state was found to be stable in the gap.", "Counting from the valence-band top, the study from r²SCAN's energies, in the same gap, has (+1/0) shallow, under 0.01 eV from the conduction-band bottom by a hydrogen-like model.", "The defect's own relaxation in HSE06 gained 0.01 eV at +3, 0.01 eV at +2, 0.00 eV at +1, 0.00 eV at 0, 0.01 eV at −1, 0.02 eV at −2 and 0.01 eV at −3.", "A shallow level's depth isn't the hybrid's own, since the model takes the mass and permittivity that the study in r²SCAN used."], "on DD-RSH-CAM": ["Our DFT code then relaxed the perfect cell and seven of the defect's structures in DD-RSH-CAM, on the same lattice. The perfect cell's atoms hardly moved. The valence-band top is the perfect cell's highest level, moved by DD-RSH-CAM's step from its k-point to the true top, and the gap of 0.7 eV is DD-RSH-CAM's by our DFT code. DD-RSH-CAM's share of exact exchange falls from 100% at short range to 6% at long range, which is the inverse of the crystal's electronic permittivity, and is half way between at 0.4 Å.", "At each structure's end our DFT code searched for a lower electronic state, with the net spin free. The atoms were held in that search, so it can miss a state that is lower only once they have moved. For the states that count it found none more than 0.03 eV lower.", "With r²SCAN, VASP also relaxed the states that are stable or nearly so in a larger supercell, of 128 atoms whose images lie 16.1 Å apart, and corrected them likewise. That changed their energies by +0.03 eV at +2 and +0.04 eV at +1. In that cell they and the perfect crystal were last relaxed with four k-points in place of one, which by itself changed their energies by up to 0.02 eV, except that a state with a trapped or a widely spread carrier kept one, and takes that change from a state without it. DD-RSH-CAM wasn't run in that cell, and its energies at those charges are given the same changes. Any other charge takes the change of the nearest one that was repeated.", "As the Fermi level rises through the gap, the defect's charge goes from +1 to 0. (+1/0) is shallow: no deeper state of its electron was found, and a hydrogen-like model with a calculated band mass of 0.047 free-electron masses binds it by under 0.01 eV. No negative state was found to be stable in the gap.", "Counting from the valence-band top, the study from r²SCAN's energies, in HSE06's gap of 0.8 eV, has (+1/0) shallow, under 0.01 eV from the conduction-band bottom by a hydrogen-like model.", "The defect's own relaxation in DD-RSH-CAM gained 0.01 eV at +3, 0.01 eV at +2, 0.00 eV at +1, 0.01 eV at 0, 0.03 eV at −1, 0.03 eV at −2 and 0.03 eV at −3.", "A shallow level's depth isn't the hybrid's own, since the model takes the mass and permittivity that the study in r²SCAN used."]}, "run_times": ["HSE06 single point, with a search for lower states, in our DFT code (54 atoms): 10 s on one H200.", "HSE06 relaxation, with a search for lower states, in our DFT code (54 atoms): 12 s on one H200.", "HSE06 band edges of the host in our DFT code (2 atoms): 6 s on 16 vCPUs (AMD EPYC).", "HSE06 relaxation, with a search for lower states, in our DFT code, 7 runs (55 atoms): 236 to 1,411 s each on 8 vCPUs (AMD EPYC, Intel Xeon).", "DD-RSH-CAM single point, with a search for lower states, in our DFT code (54 atoms): 21 s on one H200.", "DD-RSH-CAM relaxation, with a search for lower states, in our DFT code (54 atoms): 12 s on one H200.", "DD-RSH-CAM band edges of the host in our DFT code (2 atoms): 5 s on 16 vCPUs (AMD EPYC).", "DD-RSH-CAM relaxation, with a search for lower states, in our DFT code, 7 runs (55 atoms): 280 to 725 s each on 8 vCPUs (AMD EPYC, Intel Xeon).", "HSE06 single point of a reference in our DFT code (1 atoms): 11 s on 8 vCPUs (AMD EPYC).", "r²SCAN single point, with a search for lower states, in our DFT code, 2 runs (54 to 55 atoms): 26 to 53 s each on 8 vCPUs (AMD EPYC).", "r²SCAN single point of a reference in our DFT code (1 atoms): 7 s on 8 vCPUs (Intel Xeon)."]}